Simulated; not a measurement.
{"formula": "Ce3CmV4O16", "space_group": "C222", "property": "relaxed structure and formation energy", "method": {"name": "r²SCAN+U (U = 1 eV on Ce and 1 eV on V)", "program": "dft", "known_error": "On oxides and halides of Ce and uranium in our tests, it missed measured formation enthalpies by 0.04 eV per atom on average."}, "notes": ["DFT took every step of the relaxation. No distortion of lower symmetry was looked for, except any that an order of spins or orbitals brings, so the crystal may be unstable against one.", "The values with spin–orbit coupling rest on a further run, with no atom moved and the spins started along c. All the others leave it out.", "The hull is built from a list of measured and predicted phases of these elements, in the same method. Most of those were relaxed by a learned potential and then loosely by DFT, which in a few left the potential's cell as it was.", "The energies of the metals with a U, and of O₂, F₂ and Cl₂, each have a shift that is fitted to measured formation enthalpies.", "The density takes Cm's mass number as 247.", "A label such as Ce1 counts that element's sites, in the structure's order.", "Our list of phases has no other structure of this formula, so none was compared.", "Nearly all the compounds of Cm from which the hull is built are copies of like elements' compounds, so a missing competing phase is likelier than usual.", "Curium has no stable isotope, so this crystal is radioactive.", "The electrons with a U may settle in several states, and this is the lowest that a search found in this cell. The moment on Ce is the spin alone, without the orbital moment, which opposes the spin and is usually larger.", "The formation energy isn't corrected for spin–orbit coupling.", "In our tests on UO₂, CeO₂ and CeF₃, the gap in r²SCAN+U was about 1 to 3 eV too narrow (against the measured gaps in Chen and Kaltsoyannis, J. Phys. Chem. C 126, 11426, 2022; Lukens et al., Chemical Science, 2023; and Itoh et al., Journal of Luminescence, 2009).", "r²SCAN+U can choose the wrong magnetic order, or give one to a crystal that really has none."], "caution": "Some of these results are doubtful; see the notes after them.", "values": {"formation_energy_eV_per_atom": -3.176, "energy_above_hull_meV_per_atom": 1, "band_gap_eV": 0.35, "density_g_per_cm3": 5.31, "volume_Å3_per_atom": 14.68, "magnetic_order": "ferromagnetic", "kind_of_order_is_decided_in_this_method": false, "net_moment_μB_per_formula_unit": 10.0, "band_gap_with_spin_orbit_eV": 0.31, "dimensions_of_bonding": 3, "is_polar": false, "nearest_neighbours_Å": {"V–O": 1.71, "Cm–O": 2.4, "Ce–O": 2.42}, "neighbours": {"Ce1 and Ce2": "8 O at 2.42 to 2.54 Å", "Cm": "8 O (4 at 2.40 and 4 at 2.51 Å) [distorted CmO₈ triangular dodecahedron]", "V1, V2 and V3": "4 O at 1.71 Å [VO₄ tetrahedron, angles 100 to 114°]", "O1 and O4": "1 V at 1.71 Å, 1 Cm at 2.40 to 2.51 Å and 1 Ce at 2.42 to 2.54 Å", "O2 and O3": "1 V at 1.71 Å and 2 Ce at 2.44 to 2.52 Å"}, "shortest_distances_of_other_pairs_Å": {"Ce–V": 3.24, "Cm–V": 3.24}, "lowest_mixture_of_other_formulas": [{"formula": "CeVO4", "space_group": "I4_1/amd", "share_of_atoms": 0.75, "formation_energy_eV_per_atom": -3.202}, {"formula": "CmVO4", "space_group": "I4_1/amd", "share_of_atoms": 0.25, "formation_energy_eV_per_atom": -3.1, "structure_is_by_analogy": true}], "energy_above_that_mixture_meV_per_atom": 1}, "structure": {"cell": {"a": 6.487, "b": 10.419, "c": 10.426}, "sites": [["Ce", "2a", 0, 0, 0], ["Ce", "4k", 0.25, 0.25, 0.2513], ["Cm", "2c", 0.5, 0, 0.5], ["V", "2b", 0, 0.5, 0], ["V", "2d", 0, 0, 0.5], ["V", "4k", 0.25, 0.25, 0.7469], ["O", "8l", 0.0829, 0.3407, 0.6575], ["O", "8l", 0.0817, 0.161, 0.837], ["O", "8l", 0.1685, 0.4106, 0.0892], ["O", "8l", 0.1694, 0.089, 0.4109]], "relaxed_in": "r²SCAN+U (U = 1 eV on Ce and 1 eV on V)", "before_relaxation": {"source": "a guess, made by putting other elements into another crystal's structure, with its cell estimated from like compounds, by learned potentials and a fit to DFT's volumes", "space_group": "C222", "cell": {"a": 6.458, "b": 10.388, "c": 10.388}, "sites": [["Ce", "2a", 0, 0, 0], ["Ce", "4k", 0.25, 0.25, 0.2526], ["Cm", "2c", 0.5, 0, 0.5], ["V", "2b", 0, 0.5, 0], ["V", "2d", 0, 0, 0.5], ["V", "4k", 0.25, 0.25, 0.7444], ["O", "8l", 0.0791, 0.341, 0.6548], ["O", "8l", 0.0804, 0.1594, 0.8357], ["O", "8l", 0.1711, 0.4095, 0.0901], ["O", "8l", 0.1733, 0.0891, 0.4105]]}}, "notes_on_the_results": {"notes": ["The lowest orders that were compared lie within 1 meV per magnetic atom of each other, so in this method the crystal would order only below about 10 K, if at all, unless other pairs of spins couple more strongly.", "Through its 8 O, Ce1 shares edges with 4 Ce and 2 V, and corners with 4 V. Through its 8 O, Ce2 shares edges with 2 Ce, 2 Cm and 2 V, and corners with 4 V. Through its 8 O, Cm shares edges with 4 Ce and 2 V, and corners with 4 V. Through its 4 O, V1 shares edges with 2 Ce, and corners with 4 Ce. Through its 4 O, V2 shares edges with 2 Cm, and corners with 4 Ce. Through its 4 O, V3 shares edges with 2 Ce, and corners with 2 Ce and 2 Cm.", "The formation energy is relative to Ce's fitted energy, antiferromagnetic distorted double hcp Cm, V's fitted energy and O₂'s fitted energy.", "The relaxed crystal is itself among the listed phases, one built by analogy with a form of GdY₃V₄O₁₆.", "The magnetic order is undecided, since the lowest states are too close to rank with confidence.", "The gap depends on the order: in r²SCAN+U and on the same k-points, another state, with opposed spins and no net moment, has a gap that is 0.08 eV wider.", "Occupations of the f and d shells' natural orbitals, out of 1 for each spin, with U = 1 eV on Ce and 1 eV on V: Ce1, majority 0.98, 0.02 × 3, 0.01 × 3 and minority 0.02 × 2, 0.01 × 4, 0.00; Ce2, majority 0.98, 0.02 × 4, 0.01 × 2 and minority 0.02 × 2, 0.01 × 4, 0.00; V1, majority 0.35 × 2, 0.33, 0.32, 0.29 and minority 0.35 × 2, 0.33, 0.28 × 2; V2, 0.36 × 2, 0.34, 0.30, 0.28 in both spins. Other sites are left out.", "Whether the band gap is direct is left open, since the calculated cell is nearly 2 copies of a smaller one, whose bands it folds together.", "Spin–orbit coupling changes the gap by at most a third, and on average narrows the direct gaps by under a third of the least one, so the bands are taken not to be inverted by it."]}, "run_times": {"relaxation_and_ground_state": ["r²SCAN+U single point, 8 runs (24 atoms, spin-polarised): from 1.8 min (18 k-points, light settings) to 3.4 min (32 k-points) on 4 vCPUs (Intel Xeon), summing to 21 min.", "r²SCAN+U single point, 17 runs (spin-polarised): from 60 s (24 atoms, 32 k-points, light settings) to 12 min (48 atoms, 60 k-points) on 16 vCPUs, summing to 59 min.", "r²SCAN+U search for the lowest filling of the orbitals, 2 runs (24 atoms, 12 k-points, spin-polarised, light settings): 1.8 to 13 min each on 4 vCPUs (Intel Xeon).", "r²SCAN+U relaxation (24 atoms, 48 k-points, spin-polarised, 6 steps): 3.9 min on 16 vCPUs (Intel Xeon).", "r²SCAN+U single point with band energies, 3 runs (24 atoms, spin-polarised): from 70 s (32 k-points, bands at 15 k-points) to 4.7 min (120 k-points, bands at 106 k-points) on 16 vCPUs (Intel Xeon), summing to 8.2 min.", "r²SCAN+U+SOC single point with band energies, 2 runs (24 atoms, 32 k-points): 6.3 min (bands at 15 k-points) and 24 min (with a search for the band edges over many further k-points) on 16 vCPUs (Intel Xeon).", "Together these used 29 vCPU-hours."]}}